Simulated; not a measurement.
{"formula": "MoS2", "space_group": "P6_3/mmc", "property": "a dopant's or impurity's charge states, levels and formation energy", "of": {"defect": "La on Mo's site"}, "series": ["Guests on Mo's site in MoS2 (P6_3/mmc)", "La on Mo's site in different crystals"], "results": {"r²SCAN+rVV10": {"method": {"name": "r²SCAN+rVV10 supercell at one k-point, searched from several starting structures in PBEsol, corrected for its size, and set against HSE06's band edges, with the energies of the states that are stable or nearly so from a larger supercell of 114 atoms at four k-points", "program": "VASP 6.6.1 for the supercells and the alignment of the band edges, and our DFT code for the host's permittivities, gap in HSE06 and competing phases, with our own scripts for the search, the relaxations and the size correction", "known_error": "As it's run here, 23 levels of single acceptors were 0.20 eV from measured ones on average, or 48% of their mean depth, and mostly too deep. It gave no value for 1 more, which may be the harder ones. The tests of the method as it's run here weren't blind: the calculation, and our rules for which values count, were refined after results on those cases had been seen, though nothing was fitted to them. With earlier builds and no larger supercell, a blind test missed our pass mark on 15 acceptors, whose depths were 0.20 eV from measured ones on average (75% of the mean depth), and mostly too large. Formation energies were checked only for 8 interstitial 3d metals in Si, and were 0.43 eV (16%) from measured ones on average, and mostly too low.", "formation_energies": "They are VASP's, all lowered by 0.02 eV, which is our DFT code's difference from it on single points at a charge of −2, each with its own elements. That is because VASP's PAW files here are lighter."}, "values": {"host_band_gap_in_HSE06_eV": 1.48, "stable_charges": [0, -1, -2, -3], "transition_levels": [{"charges": "0/-1", "above_valence_band_eV": 0.38, "below_conduction_band_eV": 1.09}, {"charges": "-1/-2", "above_valence_band_eV": 0.58, "below_conduction_band_eV": 0.9}, {"charges": "-2/-3", "above_valence_band_eV": 1.19, "below_conduction_band_eV": 0.29}], "formation_energy_with_fermi_level_at_valence_band_top_eV": {"0": 5.89, "-1": 6.28, "-2": 6.86, "-3": 8.05}, "formation_energy_with_fermi_level_in_mid_gap_eV": 5.38, "growth_for_these_energies": {"favours_the_defect": "most", "chemical_potentials_from_elements_at_0_K_eV": {"La": -5.71, "Mo": -2.15}, "in_equilibrium_with": ["solid LaS₂ from the Materials Project"]}, "unpaired_electrons": {"0": 1, "-1": null, "-2": 1, "-3": 0}, "capture_of_a_carrier": {"check_of_the_relaxation_energy": {"method": "r²SCAN+rVV10 in VASP, on its own structures, corrected for each cell's size", "in_the_first_supercell_at_one_k_point_eV": 0.02, "in_114_atoms_with_four_k_points_eV": 0.01}, "charge_before": 0, "captures": "electron", "zero_phonon_line_eV": 1.09, "relaxation_energy_eV": 0.02, "mean_phonon_energy_meV": null, "huang_rhys_factor": null, "classical_barrier_to_nonradiative_capture_eV": null, "emission_peak_if_radiative_eV": 1.08, "emission_width_at_300_K_eV": 0.07}}, "bader_charges": {"method": "Bader's partition of r²SCAN+rVV10's density in our DFT code, on VASP's structures and spins, in units of e. They are usually much smaller than formal charges.", "by_the_cell's_charge": {"0": {"guest": 1.57, "atom_that_it_replaces": 1.32, "nearest_neighbours": [{"element": "Mo", "count": 3, "mean_charge": 1.32, "in_the_perfect_crystal": 1.32}, {"element": "S", "count": 6, "mean_charge": -0.73, "in_the_perfect_crystal": -0.66}]}, "−1": {"guest": 1.54, "atom_that_it_replaces": 1.32, "nearest_neighbours": [{"element": "Mo", "count": 5, "mean_charge": 1.29, "in_the_perfect_crystal": 1.32}, {"element": "S", "count": 6, "mean_charge": -0.76, "in_the_perfect_crystal": -0.66}]}, "−2": {"guest": 1.52, "atom_that_it_replaces": 1.32, "nearest_neighbours": [{"element": "Mo", "count": 6, "mean_charge": 1.26, "in_the_perfect_crystal": 1.32}, {"element": "S", "count": 6, "mean_charge": -0.8, "in_the_perfect_crystal": -0.66}]}, "−3": {"guest": 1.48, "atom_that_it_replaces": 1.32, "nearest_neighbours": [{"element": "Mo", "count": 6, "mean_charge": 1.22, "in_the_perfect_crystal": 1.32}, {"element": "S", "count": 6, "mean_charge": -0.82, "in_the_perfect_crystal": -0.66}]}}}, "g0w0": {"method": "Our DFT code ran G₀W₀ from r²SCAN, without spin–orbit coupling, on the host's own cell, with a k-mesh of 5×5×2, and on the defect's closed shells, with the supercell's 54 sites and one k-point. A closed shell's quasiparticle gives the level with the atoms held, and our own code corrects that for the cell's size, taking its charge as a point. It also adds the change that treating the layers as dielectric slabs makes to r²SCAN+rVV10's level in that cell. VASP's energy of the relaxation that follows is added where an electron leaves, and subtracted where one arrives. A level that takes several electrons at once is the mean of its steps. These levels weren't converged in the cell's size or checked against measurements, and a d or f level can depend strongly on the functional from which G₀W₀ starts.", "host's_gap_eV": 1.41, "levels": {"(−2/−3)": {"r²SCAN+rVV10's_level_as_percent_of_HSE06's_gap": 80, "G₀W₀'s_level_above_its_valence_band_eV": 1.22, "as_percent_of_its_gap": 87, "steps": [{"from_charge": -3, "to_charge": -2, "G₀W₀'s_level_with_the_atoms_held_eV": 1.13, "r²SCAN+rVV10's_relaxation_energy_eV": 0.03, "change_in_a_larger_supercell_eV": 0.06}]}}}}, "HSE06": {"method": {"name": "HSE06 supercell at one k-point, with the atoms relaxed from where r²SCAN+rVV10 left them after a search in PBEsol, and corrected for its size, with r²SCAN+rVV10's changes of energy in a larger supercell of 114 atoms at four k-points", "program": "Our DFT code, after the semilocal runs in VASP 6.6.1, with our own scripts for the search, the relaxations and the size correction", "known_error": "As it's run here, 22 levels of single acceptors were 0.12 eV from measured ones on average, or 29% of their mean depth. It gave no value for 2 more, which may be the harder ones. The tests of the method as it's run here weren't blind: the calculation, and our rules for which values count, were refined after results on those cases had been seen, though nothing was fitted to them."}, "values": {"host_band_gap_eV": 1.35, "stable_charges": [0, -1, -2, -3], "transition_levels": [{"charges": "0/-1", "above_valence_band_eV": 0.23, "below_conduction_band_eV": 1.12}, {"charges": "-1/-2", "above_valence_band_eV": 0.42, "below_conduction_band_eV": 0.93}, {"charges": "-2/-3", "above_valence_band_eV": 1.02, "below_conduction_band_eV": 0.32}], "capture_of_a_carrier": {"check_of_the_relaxation_energy": {"method": "r²SCAN+rVV10 in VASP, on its own structures, corrected for each cell's size", "in_the_first_supercell_at_one_k_point_eV": 0.02, "in_114_atoms_with_four_k_points_eV": 0.01}, "charge_before": 0, "captures": "electron", "zero_phonon_line_eV": 1.12, "relaxation_energy_eV": 0.02, "mean_phonon_energy_meV": null, "huang_rhys_factor": null, "classical_barrier_to_nonradiative_capture_eV": null, "emission_peak_if_radiative_eV": 1.1, "emission_width_at_300_K_eV": 0.08}}}, "DD-RSH-CAM": {"method": {"name": "DD-RSH-CAM supercell at one k-point, with the atoms relaxed from where r²SCAN+rVV10 left them after a search in PBEsol, and corrected for its size, with r²SCAN+rVV10's changes of energy in a larger supercell of 114 atoms at four k-points", "program": "Our DFT code, after the semilocal runs in VASP 6.6.1, with our own scripts for the search, the relaxations and the size correction", "known_error": "As it's run here, 20 levels of single acceptors were 0.53 eV from measured ones on average, or 122% of their mean depth, and mostly too deep. We count that as a miss. It gave no value for 4 more, which may be the harder ones. The tests of the method as it's run here weren't blind: the calculation, and our rules for which values count, were refined after results on those cases had been seen, though nothing was fitted to them."}, "values": {"host_band_gap_eV": 1.38, "stable_charges": [0, -1, -2, -3], "transition_levels": [{"charges": "0/-1", "above_valence_band_eV": 0.25, "below_conduction_band_eV": 1.12}, {"charges": "-1/-2", "above_valence_band_eV": 0.45, "below_conduction_band_eV": 0.93}, {"charges": "-2/-3", "above_valence_band_eV": 1.04, "below_conduction_band_eV": 0.33}], "capture_of_a_carrier": {"check_of_the_relaxation_energy": {"method": "r²SCAN+rVV10 in VASP, on its own structures, corrected for each cell's size", "in_the_first_supercell_at_one_k_point_eV": 0.02, "in_114_atoms_with_four_k_points_eV": 0.01}, "charge_before": 0, "captures": "electron", "zero_phonon_line_eV": 1.12, "relaxation_energy_eV": 0.02, "mean_phonon_energy_meV": null, "huang_rhys_factor": null, "classical_barrier_to_nonradiative_capture_eV": null, "emission_peak_if_radiative_eV": 1.1, "emission_width_at_300_K_eV": 0.07}}}}, "formation_energy_from_the_elements_in_mid_gap": {"about": "The guest comes from its element at 0 K, and any atom that it replaces returns to its own, so no compound limits their chemical potentials. The Fermi level is in the middle of HSE06's gap, and each method has its own lowest charge there. The elements have r²SCAN's structures and magnetic orders in each method, but for weak moments and moves worth under 0.05 eV, and any change that r²SCAN found in a larger supercell is added in each. Unless it's noted otherwise, the r²SCAN and rev-vdW-DF2 values are VASP's, shifted by our DFT code's difference from it on single points in r²SCAN. The HSE06 value comes from the same code and supercells as its levels, with no dispersion forces. The rev-vdW-DF2 value comes from single points in VASP on r²SCAN's structures and spins, at each charge within 0.5 eV of the lowest in r²SCAN. HSE06's and rev-vdW-DF2's formation energies haven't been checked against measurements. HSE06's value rests on elemental La and Mo, and a hybrid is poorly suited to a metal with partly filled d bands."}, "explaining_quantities": {"about": "These are for the first supercell, and the charges that came out stable, except those whose energy is only an estimate. Each functional relaxes from the last one's structure, and stops once it's predicted to gain under 8 meV more (16 in r²SCAN, after its first step), so distances may be a few hundredths of an Å off its own minimum, or still the last one's. One k-point can split bonds that should be equal, by as much as 6% for a soft centre in a narrow gap, and so a splitting of that size doesn't show a real distortion. A guest's move off its site may be false too. Orbitals are Kohn–Sham ones at the supercell's one k-point, which misses the band edges, and count from that functional's own valence-band top with no correction for the cell's charge, so they aren't transition levels. The nearest atoms needn't all be bonded.", "host_band_edges_on_r²SCAN+rVV10's_structure_with_the_mean_potentials_aligned": {"r²SCAN+rVV10": {"valence_band_top_eV": 0.0, "conduction_band_bottom_eV": 1.02}, "HSE06": {"valence_band_top_eV": -0.29, "conduction_band_bottom_eV": 1.19}}, "host_static_permittivity_in_r²SCAN_principal_values": [5.8, 14.8, 14.8], "r²SCAN+rVV10": {"moments_and_shares": "within VASP's atomic spheres", "nearest_atoms_of_the_replaced_atom_Å": {"S": [2.4, 2.4, 2.4, 2.4, 2.4, 2.41]}, "by_charge": {"0": {"nearest_atoms_Å": {"S": [2.68, 2.68, 2.68, 2.69, 2.69, 2.69], "Mo": [3.26, 3.26, 3.26, 3.27, 3.27, 3.27]}, "guest_off_its_site_Å": 0.01, "largest_move_of_a_host_atom_Å": 0.31, "the_cell's_moment_μB": 1, "moment_on_the_guest_μB": 0.04, "highest_filled_orbital": {"eV": -0.38, "percent_on_the_guest": 2}, "lowest_empty_orbital": {"eV": -0.04, "percent_on_the_guest": 5}}, "-1": {"is_settled": false, "nearest_atoms_Å": {"S": [2.68, 2.68, 2.69, 2.69, 2.69, 2.69], "Mo": [3.26, 3.26, 3.27, 3.27, 3.27, 3.27]}, "guest_off_its_site_Å": 0.02, "largest_move_of_a_host_atom_Å": 0.31, "the_cell's_moment_μB": 2, "moment_on_the_guest_μB": 0.1, "highest_filled_orbital": {"eV": -0.03, "percent_on_the_guest": 6}, "lowest_empty_orbital": {"eV": 0.32, "percent_on_the_guest": 5}}, "-2": {"nearest_atoms_Å": {"S": [2.68, 2.68, 2.68, 2.68, 2.68, 2.68], "Mo": [3.24, 3.24, 3.25, 3.25, 3.26, 3.26]}, "guest_off_its_site_Å": 0.02, "largest_move_of_a_host_atom_Å": 0.31, "the_cell's_moment_μB": 1, "moment_on_the_guest_μB": 0.06, "highest_filled_orbital": {"eV": 0.38, "percent_on_the_guest": 5}, "lowest_empty_orbital": {"eV": 0.62, "percent_on_the_guest": 7}}, "-3": {"nearest_atoms_Å": {"S": [2.67, 2.67, 2.68, 2.68, 2.68, 2.69], "Mo": [3.23, 3.23, 3.24, 3.24, 3.26, 3.26]}, "guest_off_its_site_Å": 0.03, "largest_move_of_a_host_atom_Å": 0.31, "the_cell's_moment_μB": 0, "highest_filled_orbital": {"eV": 0.69, "percent_on_the_guest": 7}, "lowest_empty_orbital": {"eV": 1.09, "percent_on_the_guest": 0}}}}, "HSE06": {"moments_and_shares": "Hirshfeld's and Voronoi's, in our DFT code", "nearest_atoms_of_the_replaced_atom_Å": {"S": [2.39, 2.39, 2.39, 2.39, 2.39, 2.39]}, "by_charge": {"0": {"nearest_atoms_Å": {"S": [2.68, 2.68, 2.69, 2.7, 2.7, 2.7], "Mo": [3.27, 3.27, 3.27, 3.28, 3.28, 3.28]}, "guest_off_its_site_Å": 0.01, "largest_move_of_a_host_atom_Å": 0.33, "the_cell's_moment_μB": 1, "moment_on_the_guest_μB": 0.08, "highest_filled_orbital": {"eV": -0.44, "percent_on_the_guest": 1}, "lowest_empty_orbital": {"eV": 0.31, "percent_on_the_guest": 6}}, "-1": {"nearest_atoms_Å": {"S": [2.68, 2.68, 2.69, 2.69, 2.7, 2.7], "Mo": [3.27, 3.27, 3.27, 3.27, 3.28, 3.28]}, "guest_off_its_site_Å": 0.01, "largest_move_of_a_host_atom_Å": 0.33, "the_cell's_moment_μB": 2, "moment_on_the_guest_μB": 0.18, "highest_filled_orbital": {"eV": -0.05, "percent_on_the_guest": 6}, "lowest_empty_orbital": {"eV": 0.75, "percent_on_the_guest": 7}}, "-2": {"nearest_atoms_Å": {"S": [2.68, 2.68, 2.68, 2.68, 2.69, 2.69], "Mo": [3.24, 3.25, 3.25, 3.26, 3.26, 3.27]}, "guest_off_its_site_Å": 0.02, "largest_move_of_a_host_atom_Å": 0.33, "the_cell's_moment_μB": 1, "moment_on_the_guest_μB": 0.1, "highest_filled_orbital": {"eV": 0.41, "percent_on_the_guest": 8}, "lowest_empty_orbital": {"eV": 1.08, "percent_on_the_guest": 8}}, "-3": {"nearest_atoms_Å": {"S": [2.67, 2.68, 2.68, 2.69, 2.69, 2.69], "Mo": [3.23, 3.24, 3.24, 3.24, 3.26, 3.26]}, "guest_off_its_site_Å": 0.03, "largest_move_of_a_host_atom_Å": 0.33, "the_cell's_moment_μB": 0, "highest_filled_orbital": {"eV": 0.79, "percent_on_the_guest": 8}, "lowest_empty_orbital": {"eV": 1.41, "percent_on_the_guest": 0}}}}, "DD-RSH-CAM": {"moments_and_shares": "Hirshfeld's and Voronoi's, in our DFT code", "nearest_atoms_of_the_replaced_atom_Å": {"S": [2.39, 2.39, 2.39, 2.39, 2.39, 2.39]}, "by_charge": {"0": {"nearest_atoms_Å": {"S": [2.69, 2.69, 2.7, 2.7, 2.7, 2.71], "Mo": [3.27, 3.27, 3.28, 3.28, 3.28, 3.28]}, "guest_off_its_site_Å": 0.01, "largest_move_of_a_host_atom_Å": 0.34, "the_cell's_moment_μB": 1, "moment_on_the_guest_μB": 0.08, "highest_filled_orbital": {"eV": -0.42, "percent_on_the_guest": 1}, "lowest_empty_orbital": {"eV": 0.34, "percent_on_the_guest": 6}}, "-1": {"nearest_atoms_Å": {"S": [2.69, 2.69, 2.7, 2.7, 2.71, 2.71], "Mo": [3.27, 3.27, 3.27, 3.27, 3.28, 3.28]}, "guest_off_its_site_Å": 0.01, "largest_move_of_a_host_atom_Å": 0.34, "the_cell's_moment_μB": 2, "moment_on_the_guest_μB": 0.17, "highest_filled_orbital": {"eV": -0.05, "percent_on_the_guest": 6}, "lowest_empty_orbital": {"eV": 0.76, "percent_on_the_guest": 7}}, "-2": {"nearest_atoms_Å": {"S": [2.69, 2.69, 2.69, 2.69, 2.69, 2.69], "Mo": [3.24, 3.25, 3.25, 3.26, 3.26, 3.27]}, "guest_off_its_site_Å": 0.02, "largest_move_of_a_host_atom_Å": 0.33, "the_cell's_moment_μB": 1, "moment_on_the_guest_μB": 0.1, "highest_filled_orbital": {"eV": 0.4, "percent_on_the_guest": 8}, "lowest_empty_orbital": {"eV": 1.08, "percent_on_the_guest": 8}}, "-3": {"nearest_atoms_Å": {"S": [2.68, 2.68, 2.69, 2.69, 2.69, 2.69], "Mo": [3.23, 3.24, 3.24, 3.24, 3.26, 3.26]}, "guest_off_its_site_Å": 0.03, "largest_move_of_a_host_atom_Å": 0.33, "the_cell's_moment_μB": 0, "highest_filled_orbital": {"eV": 0.76, "percent_on_the_guest": 8}, "lowest_empty_orbital": {"eV": 1.43, "percent_on_the_guest": 0}}}}}, "structure": {"host": {"relaxed_in": "r²SCAN+rVV10", "relaxed_by": "our DFT code", "cell": {"a": 3.173, "c": 12.436}, "sites": [["Mo", "2c", "1/3", "2/3", 0.25], ["S", "4f", "1/3", "2/3", 0.6249]], "starting_structure": "a measured one from the Crystallography Open Database"}, "defect_in_r²SCAN+rVV10": {"supercell_vectors_Å": [[9.52, 0.0, 0.0], [4.76, 8.244, 0.0], [0.0, 0.0, 12.436]], "the_16_nearest_atoms_from_the_guest_by_charge_Å": {"0": [["S", -1.82, -1.06, -1.65], ["S", -1.82, -1.05, 1.66], ["S", 0.0, 2.12, -1.65], ["S", 1.83, -1.06, -1.65], ["S", 1.83, -1.06, 1.66], ["S", 0.0, 2.12, 1.66], ["Mo", 1.58, 2.86, 0.01], ["Mo", -3.26, -0.05, 0.01], ["Mo", 3.26, -0.06, 0.01], ["Mo", -1.68, -2.81, 0.01], ["Mo", 1.68, -2.81, 0.01], ["Mo", -1.59, 2.86, 0.01], ["S", 3.15, 1.82, -1.53], ["S", -3.15, 1.82, -1.52], ["S", 0.0, -3.65, -1.52], ["S", 3.15, 1.82, 1.54]], "-1, not settled": [["S", -1.82, -1.05, -1.66], ["S", -1.82, -1.05, 1.67], ["S", 1.82, -1.06, -1.66], ["S", 1.82, -1.06, 1.67], ["S", -0.01, 2.11, -1.66], ["S", -0.01, 2.11, 1.67], ["Mo", 3.26, -0.07, 0.01], ["Mo", 1.66, -2.81, 0.0], ["Mo", 1.57, 2.86, 0.01], ["Mo", -1.6, 2.85, 0.01], ["Mo", -1.68, -2.81, 0.01], ["Mo", -3.27, -0.05, 0.01], ["S", 3.14, 1.81, -1.52], ["S", 3.14, 1.81, 1.53], ["S", -3.17, 1.82, -1.52], ["S", -0.01, -3.66, -1.53]], "-2": [["S", 1.83, -1.02, 1.67], ["S", 1.83, -1.02, -1.67], ["S", -1.81, -1.03, 1.68], ["S", -1.81, -1.03, -1.68], ["S", 0.02, 2.1, -1.66], ["S", 0.02, 2.1, 1.66], ["Mo", -1.65, -2.78, 0.0], ["Mo", -3.24, -0.01, 0.0], ["Mo", 1.69, -2.78, 0.0], ["Mo", 3.25, 0.0, 0.0], ["Mo", 1.61, 2.84, 0.0], ["Mo", -1.57, 2.86, 0.0], ["S", 0.02, -3.62, -1.53], ["S", 0.02, -3.62, 1.54], ["S", -3.14, 1.85, -1.53], ["S", -3.14, 1.85, 1.54]], "-3": [["S", -1.8, -1.03, 1.68], ["S", -1.79, -1.03, -1.7], ["S", 1.82, -1.02, 1.68], ["S", 0.02, 2.09, 1.68], ["S", 1.81, -1.02, -1.69], ["S", 0.02, 2.09, -1.69], ["Mo", 1.66, -2.77, -0.01], ["Mo", -1.64, -2.79, -0.01], ["Mo", -3.24, -0.02, -0.01], ["Mo", -1.58, 2.83, -0.01], ["Mo", 3.26, -0.03, -0.01], ["Mo", 1.6, 2.84, -0.01], ["S", 0.02, -3.64, 1.53], ["S", 0.02, -3.64, -1.54], ["S", -3.15, 1.84, 1.52], ["S", -3.15, 1.84, -1.55]]}}}, "notes": {"on all the methods": ["Charges from +1 to −3 were calculated, in a supercell of 54 atoms whose images lie 9.5 Å apart. There, at one mean-value k-point, away from Γ, VASP relaxed 37 defect structures with PBEsol, and then, with r²SCAN+rVV10, the best at each charge that the defect held. A relaxation stops, often at its first step in the second functional, once it is predicted to gain under 4 meV more in the first or 8 meV in the second (16 after its first step), and that gain is counted. One that runs out of steps may have up to 50 meV left. The size correction (after Kumagai and Oba) uses a static permittivity of 5.8 to 14.8 by axis. That correction takes the crystal as uniform, and served for the search's comparisons of sites, structures and spins in PBEsol and r²SCAN+rVV10, and for relaxation energies. For the formation energies and levels it was then replaced, in each functional and supercell, by a like correction for a Gaussian charge in a stack of dielectric slabs, one for each layer, with 0.7 Å of vacuum between them and the same overall permittivities. That includes a dipole across the nearest gap between layers, whose size was matched to the far atoms' potentials. None of the tests against measurements used the slabs. Of the structures in PBEsol, 16 began from random distortions, at charges of 0, −1, −2 and −3. Where PBEsol left other forms near the best there, the lowest few were relaxed in r²SCAN+rVV10 too. That stage found no clearly lower state that is counted.", "This La has its usual valence at a charge of −1, so at −3 the last electrons may be trapped on the host's atoms beside it.", "At a charge of 0, −1 and −2 the larger supercell changed the energy by far more than is usual, so the two cells may have relaxed to different structures, and the energies and levels there are less sure.", "Only the nearest neighbours are listed, so longer bonds may be left out.", "Every value leaves out spin–orbit coupling, which in r²SCAN+rVV10 hardly changes the host's gap.", "The host was relaxed with its symmetry kept. On a coarser k-mesh that both codes took, VASP's gap with the supercell's PAW files differs from our DFT code's in HSE06 by +0.013 eV (+0.9%), and in DD-RSH-CAM by +0.011 eV (+0.7%).", "DD-RSH-CAM's share of exact exchange comes from the electronic permittivity in r²SCAN, and wasn't made self-consistent. Fitted to the screening in the random-phase approximation on r²SCAN's bands, its inverse range is 1.39 Å⁻¹.", "The search can still miss a lower structure. In 91 settled defects of a random sample, twelve further random starting structures at each charge that they held lowered the least energy at some Fermi level by over 0.1 eV in 11, in r²SCAN's first supercell. The median of those falls was 0.4 eV (17% of the gap), and the largest 1.9 eV. Counting unstable charges too, 27 of 424 states fell by over 0.1 eV. This record's values include no such further random structures.", "To scale any error here, 0.1 eV is 6.8% of this crystal's gap in HSE06. The tests and other runs of ours that the methods' notes cite mostly used earlier builds of the programs."], "on r²SCAN+rVV10": ["Aligned by the mean electrostatic potential, HSE06's valence-band top lies 0.29 eV below r²SCAN+rVV10's, and its conduction-band bottom 0.17 eV above r²SCAN+rVV10's, whose gap is 1.02 eV with the supercell's settings. Unless it is said below, a deep level stays put while those edges move, so its depth changes by that edge's shift.", "With r²SCAN+rVV10, VASP also relaxed the states that are stable or nearly so in a larger supercell, of 114 atoms whose images lie 13.8 Å apart, and corrected them likewise. That changed their energies by −0.66 eV at 0, −0.54 eV at −1, −0.66 eV at −2 and −0.60 eV at −3. In that cell they and the perfect crystal were last relaxed with four k-points in place of one, which by itself changed their energies by up to 0.01 eV. The results include those changes, while the structures and the relaxation that follows a capture are the first cell's. Any other charge takes the change of the nearest one that was repeated. Counting from the valence-band top, the first cell alone gave (0/−1) at 0.26 eV; (−1/−2) at 0.70 eV; (−2/−3) at 1.13 eV. A still larger cell might move (0/−1), (−1/−2) and the formation energy by up to as much again, either way.", "At a charge of −1, with two unpaired electrons and 82% of the atoms' spin on six Mo, it has 6 S at 2.69 Å and 5 Mo at 3.27 Å, where Mo had 6 S at 2.40 Å and 5 Mo at 3.17 Å. At a charge of 0, with one unpaired electron and 88% of the atoms' spin on six Mo, it has 6 S at 2.68 Å and 3 Mo at 3.26 Å, where Mo had 6 S at 2.40 Å and 3 Mo at 3.17 Å. At a charge of −2, with one unpaired electron and 75% of the atoms' spin on four Mo, it has 6 S at 2.68 Å and 6 Mo at 3.24 to 3.26 Å, where Mo had 6 S at 2.40 Å and 6 Mo at 3.17 Å. At a charge of −3, it has 6 S at 2.68 Å and 6 Mo at 3.24 Å, where Mo had 6 S at 2.40 Å and 6 Mo at 3.17 Å.", "At a charge of 0 the defect can capture an electron from the conduction-band bottom, which frees 1.09 eV. The atoms then move, by 0.4 amu^½ Å in mass-weighted distance, and give 0.02 eV to phonons, so the emission peaks at 1.08 eV. They relax too little within the cell for the phonons' energy to be told from noise, but by a classical estimate the band is 0.07 eV wide at half its height at 300 K. As it came, that energy is 38 meV, for a Huang–Rhys factor of 0.5, which is only for information. The two states' parabolas cross 16.0 eV up, which is the classical barrier to capture without light. Any error in HSE06's gap passes into these energies. With so little relaxation the barrier can't be told from noise either. In our tests of an earlier version of this method in GaN, emission peaks were 0.15 to 0.9 eV too low, or 4 to 26% of its gap.", "Each layer's mean position in its plane was held, since in a supercell one defect can make whole layers slide, as it couldn't in a large crystal. Where La has a partly filled d or f shell, its levels are less sure, since r²SCAN misplaces such a shell. The spin isn't settled, since in the first supercell, with no unpaired electrons the charge of −1 lies only about 0.10 eV higher than with two. That near the conduction-band bottom, and at so high a charge, (−2/−3) may not lie in the gap at all, given the error of the correction for the cell's size.", "These numbers aren't settled, and are only for information. With the Fermi level at the valence-band top, the formation energy came out at 6.68 eV at a charge of +1.", "The charge −1 is stable by only 0.10 eV, which is within this method's error, so it may not be stable at all.", "The chemical potentials rest on energies at 0 K in r²SCAN+rVV10, by our DFT code, of the elements, the host and any competing phases, each relaxed within its symmetry and searched for lower magnetic states in small cells. Those phases were picked from lists of known and predicted crystals by earlier calculations and learned potentials' estimates, so one may have been missed. Unmeasured cells that seem to be only the host with a little of the guest weren't counted.", "The formation energy depends only on the difference between the two chemical potentials, and other pairs may give the same."], "on HSE06": ["Our DFT code then relaxed the perfect cell and six of the defect's structures in HSE06, on the same lattice but without dispersion forces. The perfect cell's atoms moved by up to 0.02 Å, which gained 0.14 eV, and the defect's structures were given the same moves beforehand. The valence-band top and the gap of 1.35 eV are HSE06's by our DFT code for the crystal's own cell, whose atoms were relaxed likewise, but on a k-mesh and with its symmetry kept. That narrowed the gap by 0.13 eV.", "At each structure's end our DFT code searched for a lower electronic state, with the net spin free. The atoms were held in that search, so it can miss a state that is lower only once they have moved. For the states that count it found none more than 0.03 eV lower.", "With r²SCAN+rVV10, VASP also relaxed the states that are stable or nearly so in a larger supercell, of 114 atoms whose images lie 13.8 Å apart, and corrected them likewise. That changed their energies by −0.66 eV at 0, −0.54 eV at −1, −0.66 eV at −2 and −0.60 eV at −3. In that cell they and the perfect crystal were last relaxed with four k-points in place of one, which by itself changed their energies by up to 0.01 eV. HSE06 wasn't run in that cell, and its energies at those charges are given the same changes. A still larger cell might move a level by up to as much again, either way. Any other charge takes the change of the nearest one that was repeated.", "As the Fermi level rises through the gap, the defect's charge goes from 0 to −1, then −2, then −3. (0/−1) lies 0.23 eV above the valence-band top and 1.12 eV below the conduction-band bottom. (−1/−2) lies 0.42 eV above the valence-band top and 0.93 eV below the conduction-band bottom. (−2/−3) lies 1.02 eV above the valence-band top and 0.32 eV below the conduction-band bottom. No positive state was found to be stable in the gap (though the crossing (+1/0) lies only 0.44 eV inside the valence band).", "At a charge of −1, with two unpaired electrons and 73% of the atoms' spin on five Mo and one La, it has 6 S at 2.69 Å and 3 Mo at 3.27 Å, where Mo had 6 S at 2.39 Å and 3 Mo at 3.17 Å. At a charge of 0, with one unpaired electron and 85% of the atoms' spin on six Mo, it has 6 S at 2.69 Å and 1 Mo at 3.27 Å, where Mo had 6 S at 2.39 Å and 1 Mo at 3.17 Å. At a charge of −2, with one unpaired electron and 74% of the atoms' spin on four Mo and one La, it has 6 S at 2.68 Å and 6 Mo at 3.24 to 3.27 Å, where Mo had 6 S at 2.39 Å and 6 Mo at 3.17 Å. At a charge of −3, it has 6 S at 2.68 Å and 6 Mo at 3.24 Å, where Mo had 6 S at 2.39 Å and 6 Mo at 3.17 Å.", "The defect's own relaxation in HSE06 gained 0.02 eV at +1, 0.01 eV at 0, 0.01 eV at −1, 0.01 eV at −2 and 0.01 eV at −3.", "At a charge of 0 the defect can capture an electron from the conduction-band bottom, which frees 1.12 eV. The atoms then move, by 0.5 amu^½ Å in mass-weighted distance, and give 0.02 eV to phonons, so the emission peaks at 1.10 eV. They relax too little within the cell for the phonons' energy to be told from noise, but by a classical estimate the band is 0.08 eV wide at half its height at 300 K. As it came, that energy is 35 meV, for a Huang–Rhys factor of 0.6, which is only for information. The two states' parabolas cross 14.9 eV up, which is the classical barrier to capture without light. Any error in HSE06's gap passes into these energies. With so little relaxation the barrier can't be told from noise either. This hybrid's light, as it's calculated here, wasn't checked against measurement.", "Each layer's mean position in its plane was held, since in a supercell one defect can make whole layers slide, as it couldn't in a large crystal. Where La has a partly filled d or f shell, its levels are less sure, since its starting structures and spins come from semilocal functionals, and a hybrid too can misplace such a shell.", "The charge −1 is stable by only 0.09 eV, which is within this method's error, so it may not be stable at all."], "on DD-RSH-CAM": ["Our DFT code then relaxed the perfect cell and six of the defect's structures in DD-RSH-CAM, on the same lattice but without dispersion forces. The perfect cell's atoms moved by up to 0.02 Å, which gained 0.14 eV, and the defect's structures were given the same moves beforehand. The valence-band top and the gap of 1.38 eV are DD-RSH-CAM's by our DFT code for the crystal's own cell, whose atoms were relaxed likewise, but on a k-mesh and with its symmetry kept. That narrowed the gap by 0.11 eV. DD-RSH-CAM's share of exact exchange falls from 100% at short range to 8% at long range, which is the inverse of the crystal's electronic permittivity, and is half way between at 0.3 Å. Where a band edge is made of d levels whose shell isn't full, DD-RSH-CAM's gap can be far too wide: by 1 to 3 eV in the monoxides from MnO to NiO (Liu et al., 2020, J. Phys.: Condens. Matter 32, 015502). In our tests it is 0.7 eV too wide in TiO₂, whose shell is empty, and in LiCoO₂, whose cobalt has no moment, it is 6.5 eV where HSE06 gives 4.2.", "At each structure's end our DFT code searched for a lower electronic state, with the net spin free. The atoms were held in that search, so it can miss a state that is lower only once they have moved. For the states that count it found none more than 0.03 eV lower.", "With r²SCAN+rVV10, VASP also relaxed the states that are stable or nearly so in a larger supercell, of 114 atoms whose images lie 13.8 Å apart, and corrected them likewise. That changed their energies by −0.66 eV at 0, −0.54 eV at −1, −0.66 eV at −2 and −0.60 eV at −3. In that cell they and the perfect crystal were last relaxed with four k-points in place of one, which by itself changed their energies by up to 0.01 eV. DD-RSH-CAM wasn't run in that cell, and its energies at those charges are given the same changes. A still larger cell might move a level by up to as much again, either way. Any other charge takes the change of the nearest one that was repeated.", "As the Fermi level rises through the gap, the defect's charge goes from 0 to −1, then −2, then −3. (0/−1) lies 0.25 eV above the valence-band top and 1.12 eV below the conduction-band bottom. (−1/−2) lies 0.45 eV above the valence-band top and 0.93 eV below the conduction-band bottom. (−2/−3) lies 1.04 eV above the valence-band top and 0.33 eV below the conduction-band bottom. No positive state was found to be stable in the gap (though the crossing (+1/0) lies only 0.39 eV inside the valence band).", "That puts (0/−1) 1.09 eV, (−1/−2) 0.90 eV and (−2/−3) 0.29 eV below HSE06's conduction-band bottom.", "At a charge of −1, with two unpaired electrons and 80% of the atoms' spin on six Mo and one La, it has 6 S at 2.70 Å and 6 Mo at 3.27 Å, where Mo had 6 S at 2.39 Å and 6 Mo at 3.17 Å. At a charge of 0, with one unpaired electron and 86% of the atoms' spin on six Mo, it has 6 S at 2.70 Å and 4 Mo at 3.27 Å, where Mo had 6 S at 2.39 Å and 4 Mo at 3.17 Å. At a charge of −2, with one unpaired electron and 74% of the atoms' spin on four Mo and one La, it has 6 S at 2.69 Å and 6 Mo at 3.24 to 3.27 Å, where Mo had 6 S at 2.39 Å and 6 Mo at 3.17 Å. At a charge of −3, it has 6 S at 2.69 Å and 6 Mo at 3.24 Å, where Mo had 6 S at 2.39 Å and 6 Mo at 3.17 Å.", "The defect's own relaxation in DD-RSH-CAM gained 0.02 eV at +1, 0.02 eV at 0, 0.02 eV at −1, 0.02 eV at −2 and 0.01 eV at −3.", "At a charge of 0 the defect can capture an electron from the conduction-band bottom, which frees 1.12 eV. The atoms then move, by 0.4 amu^½ Å in mass-weighted distance, and give 0.02 eV to phonons, so the emission peaks at 1.10 eV. They relax too little within the cell for the phonons' energy to be told from noise, but by a classical estimate the band is 0.07 eV wide at half its height at 300 K. As it came, that energy is 35 meV, for a Huang–Rhys factor of 0.5, which is only for information. The two states' parabolas cross 16.2 eV up, which is the classical barrier to capture without light. Any error in DD-RSH-CAM's gap passes into these energies. With so little relaxation the barrier can't be told from noise either. This hybrid's light, as it's calculated here, wasn't checked against measurement.", "Each layer's mean position in its plane was held, since in a supercell one defect can make whole layers slide, as it couldn't in a large crystal. Where La has a partly filled d or f shell, its levels are less sure, since its starting structures and spins come from semilocal functionals, and a hybrid too can misplace such a shell.", "The charge −1 is stable by only 0.10 eV, which is within this method's error, so it may not be stable at all."]}, "run_times": ["HSE06 single point, with a search for lower states, in our DFT code (54 atoms): 192 s on 8 vCPUs (AMD EPYC).", "HSE06 relaxation, with a search for lower states, in our DFT code, 7 runs (54 atoms): 106 to 1,342 s each on 8 vCPUs (AMD EPYC, Intel Xeon).", "HSE06 band edges of the host in our DFT code (6 atoms): 6 s on 16 vCPUs (AMD EPYC).", "HSE06 relaxation of the host's own cell in our DFT code (6 atoms): 13 s on 8 vCPUs (AMD EPYC).", "HSE06 band edges of the host in our DFT code (6 atoms): 16 s on 8 vCPUs (Intel Xeon).", "DD-RSH-CAM single point, with a search for lower states, in our DFT code (54 atoms): 242 s on 8 vCPUs (AMD EPYC).", "DD-RSH-CAM relaxation, with a search for lower states, in our DFT code, 7 runs (54 atoms): 112 to 1,245 s each on 8 vCPUs (AMD EPYC, Intel Xeon).", "DD-RSH-CAM band edges of the host in our DFT code (6 atoms): 6 s on 16 vCPUs (AMD EPYC).", "DD-RSH-CAM relaxation of the host's own cell in our DFT code (6 atoms): 11 s on 8 vCPUs (AMD EPYC).", "DD-RSH-CAM band edges of the host in our DFT code (6 atoms): 17 s on 8 vCPUs (Intel Xeon).", "HSE06 single point, with a search for lower states, in our DFT code (54 atoms): 20 s on one H200.", "DD-RSH-CAM single point, with a search for lower states, in our DFT code (54 atoms): 31 s on one H200.", "HSE06 single point of a reference in our DFT code, 2 runs (1 to 4 atoms): 11 to 62 s each on 8 vCPUs (AMD EPYC).", "r²SCAN+rVV10 single point, with a search for lower states, in our DFT code, 5 runs (54 atoms): 63 to 298 s each on 8 vCPUs (AMD EPYC, Intel Xeon).", "r²SCAN+rVV10 single point of a reference in our DFT code, 2 runs (1 to 4 atoms): 4 to 6 s each on 8 vCPUs (AMD EPYC).", "G₀W₀ of the host in our DFT code (6 atoms): 5 s on 32 vCPUs (AMD EPYC).", "G₀W₀ of a doped supercell in our DFT code (54 atoms): 60 s on 16 vCPUs (AMD EPYC)."]}